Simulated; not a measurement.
{"series": "Substitutional Ni at the 90° Shockley partial (single period) in diamond-cubic elements", "what_changes": "the host", "about": "These values are gathered from the members' own records, and the series may have further members that aren't given here. A pair of members is compared in the methods that have both. The methods disagree on it if two put it in opposite orders, each by more than any stated margin, and it's otherwise too close to tell if one is within that margin. Signs are counted likewise. A percentage is null where the mean size is within the margin. Agreement between methods doesn't show that they're right.", "quantities": [{"quantity": "the binding energy at the best place found, with the Fermi level at mid-gap unless a note says otherwise, in eV (positive for attraction)", "methods_and_checks": ["Plane-wave PAW DFT, on periodic arrays of dislocations 1 to 4 nm apart. r²SCAN relaxed the structures, and the other methods are single points. This kind of calculation missed its small check against measurements. In Si, r²SCAN binds neutral O 44% and neutral B 90% more strongly than measured, and neutral Au 53% more weakly, though measurements average over sites. A weaker check of sites, mostly against images of nitride alloys, passed with 9 of 10: in eight cases in GaN, AlN and diamond (four from one experiment) r²SCAN puts the solute on the observed side of the core, as its size alone would, and in GaN it picks the dislocation that gathers more Al, but not the one that gathers more Mg. Binding energies in other hosts, and the charge levels, are unchecked."], "members": [{"member": "Si", "note": "Its charge is 0 at the core and −1 in the perfect crystal. Its record lists doubts.", "r²SCAN": 1.61, "HSE06": 1.81, "dielectric-dependent r²SCAN hybrid": 1.64}, {"member": "Ge", "note": "Its charge is −1 at the core and −1 in the perfect crystal. Its record lists doubts.", "r²SCAN": 1.06, "HSE06": 1.29, "dielectric-dependent r²SCAN hybrid": 1.1}], "agreement": {"margin": 0.03, "all methods": {"on_each_member's_sign": {"agree": 2, "disagree": 0}, "on_each_pair's_order": {"agree": 1, "disagree": 0}}, "HSE06 against r²SCAN": {"on_each_member's_sign": {"agree": 2, "disagree": 0}, "on_each_pair's_order": {"agree": 1, "disagree": 0}, "mean_difference": 0.215, "mean_absolute_difference_as_percent_of_the_mean_size": 16.1, "mean_absolute_difference_in_changes_between_members_as_percent_of_their_mean_size": 5.5}, "dielectric-dependent r²SCAN hybrid against r²SCAN": {"on_each_member's_sign": {"agree": 2, "disagree": 0}, "on_each_pair's_order": {"agree": 1, "disagree": 0}, "mean_difference": 0.035, "mean_absolute_difference_as_percent_of_the_mean_size": 2.6, "mean_absolute_difference_in_changes_between_members_as_percent_of_their_mean_size": 1.8}}}]}